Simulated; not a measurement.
{"formula": "GaPO4", "space_group": "C222_1", "property": "band gap", "method": {"name": "HSE06, without phonons or spin–orbit coupling, but for the values that name the coupling", "program": "dft"}, "notes": ["The remaining notes are on the crystal's structure and ground state.", "A real form can lie above another if it is made at high pressure or temperature. DFT can also misrank two forms, as r²SCAN puts rutile above anatase, and hcp Co above bcc."], "caution": "The crystal's structure or ground state is in some doubt; see the notes after the results.", "structure": {"cell": {"a": 6.963, "b": 6.986, "c": 6.887}, "sites": [["Ga", "4a", 0.1842, 0, 0], ["P", "4b", 0, 0.3198, 0.25], ["O", "8c", 0.0272, 0.1984, 0.0664], ["O", "8c", 0.1773, 0.4463, 0.2827]], "relaxed_in": "r²SCAN", "starting_structure": "a measured one from the Crystallography Open Database"}, "values": {"band_gap_eV": 6.63, "gap_type": "direct", "valence_top_at": "Γ", "conduction_bottom_at": "Γ", "least_direct_gap_eV": 6.63, "band_gap_with_spin_orbit_eV": 6.63}, "measured": ["Measured on GaPO4 (P3121): band gap 7.1 eV."], "ground_state": {"method": "r²SCAN", "program": "dft", "energy_above_hull_meV_per_atom": 8, "band_gap_eV": 5.36, "magnetic_order": "none"}, "notes_on_the_results": {"notes": ["Spin–orbit coupling doesn't change the gap in r²SCAN on this structure, and so is taken not to change HSE06's.", "The remaining notes are on the crystal's structure and ground state.", "The crystal lies 8 meV per atom above another structure of this formula, a measured one (COD 1518035) in space group P3_121."], "on_the_method": {"known_error": "In our tests on 19 crystals other than halides to which it gave over 6 eV, HSE06 missed the measured gap, mostly an edge of absorption, by 0.65 eV on average, and was usually too narrow."}}, "run_times": {"this_property": ["HSE06 single point with band energies (12 atoms, 32 k-points, bands at 1 k-point): 19 s on 16 vCPUs (AMD EPYC).", "r²SCAN+SOC single point with band energies (12 atoms, 72 k-points, with a search for the band edges over many further k-points): 24 s on 16 vCPUs (AMD EPYC).", "Together these used 11 vCPU-minutes.", "Of these, the runs added for a study of the band edges with spin–orbit coupling (methods run: r²SCAN+SOC) used 6.4 vCPU-minutes.", "A calculation may also rest on runs that weren't added for it."]}}